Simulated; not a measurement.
{"formula": "CaLaGa3S7", "space_group": "P2_1", "property": "Pockels effect", "method": {"name": "r²SCAN perturbation theory for χ⁽²⁾, the Raman tensors, the Born charges and the vibrations at Γ, in a clamped cell at 0 K and at low optical frequency", "program": "The DFT code, with our own scripts for combining those by Veithen, Gonze and Ghosez's formula", "known_error": "In our tests on ten bulk crystals with gaps over 1.5 eV in r²SCAN, a main entry was typically 16% from the measured one and 0.6 to 1.3 times it, but three or four times off against films of AlN and GaN, and other entries were rougher."}, "notes": ["r is in Voigt's notation, with x along a, y along b and z normal to both. Symmetry gives the entries that aren't listed, and all change sign in the inverted crystal.", "Each largest value is over all polarisations of the light and directions of the field. The field's sense, which isn't given, is the one that makes r positive, and its parts' signs follow that.", "A field E changes the refractive index n by −n³rE/2.", "The electrons' and the ions' parts are given for the six largest entries only.", "The remaining notes are on the crystal's structure and ground state.", "The gap in r²SCAN is typically 20 to 30% too narrow, by our tests."], "values": {"largest_r_pm_per_V": 1.76, "largest_n3r_pm_per_V": 21.5, "largest_n3r_over_the_permittivity_along_the_field_pm_per_V": 1.59, "of_the_largest_r": {"light_polarised": "at θ = 68° from z and φ = 136° from x", "field": "at θ = 22° from z and φ = 103° from x", "electrons_part_pm_per_V": 0.34, "ions_part_pm_per_V": 1.42, "clamped_permittivity_along_the_field": 14.5, "vibrations_that_give_most": [{"frequency_cm-1": 48, "part_pm_per_V": 0.81, "kinetic_energy": "47% on Ca and 43% on S"}]}, "of_the_largest_n3r_over_the_permittivity": {"light_polarised": "at θ = 52° from z and φ = 152° from x", "field": "at θ = 61° from z and φ = 86° from x", "refractive_index": 2.308, "r_pm_per_V": 1.57, "electrons_part_pm_per_V": 0.35, "ions_part_pm_per_V": 1.22, "clamped_permittivity_along_the_field": 12.2}, "r_pm_per_V": {"r63": 1.58, "r52": 0.97, "r32": -0.56, "r43": -0.56, "r12": -0.41, "r22": 0.24, "r61": -0.19, "r41": -0.04}, "electrons_parts_pm_per_V": {"r63": 0.25, "r52": 0.25, "r32": -0.34, "r43": -0.34, "r12": 0.06, "r22": 0.45}, "ions_parts_pm_per_V": {"r63": 1.33, "r52": 0.72, "r32": -0.22, "r43": -0.22, "r12": -0.47, "r22": -0.21}, "refractive_indices_for_light_polarised": {"along b": 2.27, "at θ = 14° from z and φ = 0° from x": 2.271, "at θ = 76° from z and φ = 180° from x": 2.327}}, "structure": {"cell": {"a": 6.238, "b": 9.572, "c": 9.63, "beta": 88.98}, "sites": [["Ca", "2a", 0.0386, 0, 0.4218], ["La", "2a", -0.0022, 0.2984, 0.1021], ["Ga", "2a", 0.4534, 0.4969, 0.8986], ["Ga", "2a", 0.4632, 0.7924, 0.5996], ["Ga", "2a", 0.5077, 0.1473, 0.7578], ["S", "2a", 0.184, 0.292, 0.3908], ["S", "2a", 0.1927, 0.0032, 0.1079], ["S", "2a", 0.276, 0.9823, 0.683], ["S", "2a", 0.2497, 0.5739, 0.0856], ["S", "2a", 0.2729, 0.2959, 0.8565], ["S", "2a", 0.2773, 0.7439, 0.4042], ["S", "2a", 0.2954, 0.623, 0.7284]], "relaxed_in": "r²SCAN", "starting_structure": "a calculated one from the Materials Project"}, "ground_state": {"method": "r²SCAN", "program": "dft", "energy_above_hull_meV_per_atom": 13, "magnetic_order": "none"}, "notes_on_the_results": {"notes": ["The electrons' response keeps r²SCAN's own gap, which is about 2.7 eV on its k-mesh, though a mesh can miss the band edges. The cell is clamped, as above its acoustic resonances, so the part that a piezoelectric strain adds is left out.", "An assumed error of 0.06 eV/Å² in the force constants could change the largest r by about 0.22 pm/V.", "The product n³r is largest for about the same light and field as r."]}, "run_times": {"this_property": ["r²SCAN DFPT Raman tensors and χ⁽²⁾ with their ground state (24 atoms, 36 k-points, further k-points of its own for the field's response): 12 min on 16 vCPUs (Intel Xeon).", "r²SCAN DFPT Γ-point phonons, permittivity and Born charges with their ground state (24 atoms, 24 k-points, further k-points of its own for the field's response): 3.7 min on 16 vCPUs (AMD EPYC).", "Together these used 4.3 vCPU-hours."]}}